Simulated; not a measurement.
{"formula": "Cr(SO4)F", "space_group": "P-1", "property": "altermagnetism and spin splitting", "method": {"name": "r²SCAN+U (U = 1 eV on Cr)", "program": "dft", "known_error": "Its classing of a given order agreed with a second analysis for all 137 antiferromagnets in our tests, so it is as sure as the calculated order and structure."}, "notes": ["The remaining notes are on the crystal's structure and ground state.", "In our tests on oxides, the gap in r²SCAN with a U missed measured ones by 0.5 eV on average, and was about as often too wide as too narrow.", "r²SCAN+U can choose the wrong magnetic order, or give one to a crystal that really has none."], "structure": {"cell": {"a": 5.146, "b": 5.081, "c": 7.279, "alpha": 67.93, "beta": 68.33, "gamma": 83.43}, "sites": [["Cr", "1a", 0, 0, 0], ["Cr", "1g", 0, 0.5, 0.5], ["S", "2i", 0.3577, 0.0674, 0.2627], ["O", "2i", 0.2383, 0.1972, 0.4252], ["O", "2i", 0.2131, 0.1684, 0.1079], ["O", "2i", 0.3445, 0.8452, 0.8451], ["O", "2i", 0.3344, 0.7544, 0.3667], ["F", "2i", 0.0598, 0.3523, 0.7643]], "relaxed_in": "r²SCAN+U (U = 1 eV on Cr)", "starting_structure": "a calculated one from the Open Quantum Materials Database"}, "values": {"is_altermagnet": false, "largest_spin_moment_within_a_sphere_μB": 2.4}, "ground_state": {"method": "r²SCAN+U", "program": "dft", "energy_above_hull_meV_per_atom": 0, "magnetic_order": "antiferromagnetic"}, "notes_on_the_results": {"notes": ["In the calculated order, spins are opposed in all of the Cr1–Cr2 pairs at 3.57 Å and in none of the Cr1–Cr1 pairs at 5.08 Å. An element's sites are numbered as they come in the structure. The real crystal's pattern can be another.", "It isn't an altermagnet, since a translation takes one spin's atoms to the other's, which makes the two spins' bands the same at every k-point. None of the orders that were searched is one."]}}